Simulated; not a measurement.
{"formula": "Hf7Co2Sn2", "space_group": "Imm2", "property": "orbital make-up of the electronic states", "method": {"name": "r²SCAN, with Löwdin's projections of the states", "program": "our DFT code", "known_error": "In our tests on 61 crystals, our DFT code and VASP agreed within 0.05 eV on a centre and 1 point on a share nine times in ten, but another choice of orbitals often changes a share by 10 to 60% of itself, and typically moves a centre by 0.1 eV, or by 0.3 for an early metal's d and 0.7 for a metal's p."}, "notes": ["Our DFT code projects the states on free atoms' orbitals, made orthogonal by Löwdin's method, and our own script averages over energy, so counts and shares are approximate.", "A shell's centre is the mean energy of the middle 80% of its filled states, over all its element's atoms, and its marks are the means around their 10% and 90% points. Its count includes its share of the bonds, so a formally empty shell has one too.", "Energies are from the Fermi level, and states are counted down to −12 eV, or −17 for Hf 5d, Sn 5s and Sn 5p. A shell may have gaps between its marks, so its centre is a mean and needn't be a level. Weight in a distant band can pull a mark far out, and the centre too.", "Densities of states are of both spins, and are converged to about 5%, except beside narrow peaks and in dips. Those at the Fermi level are averaged over about 0.1 eV, so beside a steep edge they take in its tail.", "The rest of the states lies in shells that aren't named, such as most elements' outer s, or in no orbital, as between the atoms. Most metals' empty p shells aren't projected on, so their neighbours' counts and shares take in part of that weight.", "These states are calculated without spin–orbit coupling, which would split Hf 5d and Sn 5p.", "The remaining notes are on the crystal's structure and ground state.", "r²SCAN puts the magnetic metals Cr, Fe and Co too low in energy beside many of their compounds, so one that has been made can seem unstable, most of all where that element is among its competing phases."], "values": {"filled_shells": {"Hf 5d": {"electrons_per_atom": 3.0, "centre_eV": -1.94, "lower_mark_eV": -4.3, "upper_mark_eV": -0.3}, "Co 3d": {"electrons_per_atom": 7.9, "centre_eV": -2.24, "lower_mark_eV": -3.1, "upper_mark_eV": -1.1}, "Sn 5s": {"electrons_per_atom": 1.4, "centre_eV": -7.72, "lower_mark_eV": -9.5, "upper_mark_eV": -3.3}, "Sn 5p": {"electrons_per_atom": 3.0, "centre_eV": -2.77, "lower_mark_eV": -5.7, "upper_mark_eV": -0.8}}, "states_at_the_fermi_level_per_eV_per_atom": 0.8, "mean_states_per_eV_per_atom_in_ranges_from_the_fermi_level": {"−1.5 to 0 eV": 0.87, "−0.3 to 0 eV": 0.85, "0 to 0.3 eV": 0.75, "0 to 1.5 eV": 0.74}, "shares_at_the_fermi_level_percent": {"Hf 5d": 71, "Co 3d": 13, "Sn 5p": 6, "the rest": 10}, "states_at_the_fermi_level_per_eV_per_atom_of_its_element": {"Hf 5d": 0.89, "Co 3d": 0.58, "Sn 5s": 0.02, "Sn 5p": 0.25}}, "structure": {"cell": {"a": 3.336, "b": 14.833, "c": 9.05}, "sites": [["Hf", "2a", 0, 0, 0], ["Hf", "4d", 0, 0.1428, 0.4399], ["Hf", "4d", 0, 0.3218, 0.6438], ["Hf", "4d", 0, 0.343, 0.2783], ["Co", "4d", 0, 0.2312, 0.9541], ["Sn", "2a", 0, 0, 0.6705], ["Sn", "2b", 0, 0.5, 0.7857]], "relaxed_in": "r²SCAN", "starting_structure": "a calculated one from the Alexandria database"}, "ground_state": {"method": "r²SCAN", "program": "our DFT code", "energy_above_hull_meV_per_atom": 111, "magnetic_order": "none"}, "notes_on_the_results": {"notes": ["Within 1.5 eV of the Fermi level the density of states, per eV and atom and averaged over about 0.1 eV, is highest (1.01) at −1.30 eV. Within 1.5 eV of the Fermi level it is lowest (0.65) at +0.70 eV."]}, "run_times": {"this_property": ["Our DFT code, r²SCAN single point with density of states (11 atoms, 11×11×11 k-mesh, 21×21×21 k-mesh for the density of states): 16 min on 16 vCPUs (Intel Xeon)."]}}